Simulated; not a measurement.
{"formula": "Ni3Sn2V(PO4)6", "space_group": "R3", "property": "band gap", "method": {"name": "HSE06, without phonons or spin–orbit coupling, but for the values that name the coupling", "program": "dft", "known_error": "In our tests on 44 magnetic insulators of 3d metals, HSE06 missed the measured gap, mostly an edge of absorption, by 0.7 eV on average, and was usually too wide."}, "notes": ["The least direct gap is taken within one spin.", "HSE06's band edges were sought on its k-mesh, at points where the ground state's bands lie at or near their edges, and where its own levels pointed to a narrower gap. So a place that symmetry doesn't fix is usually taken from those bands, and is only rough.", "Excitations within a partly filled d shell can absorb light far below this gap.", "That is with the moments along c, and is only an estimate, since a magnet's band edges may be other states in the two methods.", "Coordinates of k are in the reciprocal axes of the conventional cell.", "The remaining notes are on the crystal's structure and ground state.", "r²SCAN+U can choose the wrong magnetic order, or give one to a crystal that really has none."], "structure": {"cell": {"a": 8.607, "c": 20.21}, "sites": [["Ni", "3a", 0, 0, 0], ["Ni", "3a", 0, 0, 0.2052], ["Ni", "3a", 0, 0, 0.4983], ["Sn", "3a", 0, 0, 0.3544], ["Sn", "3a", 0, 0, 0.8533], ["V", "3a", 0, 0, 0.7033], ["P", "9b", -0.0011, 0.7035, 0.1017], ["P", "9b", 0.0378, 0.3696, 0.2672], ["O", "9b", -0.0042, 0.7891, 0.1654], ["O", "9b", 0.0043, 0.8357, 0.7756], ["O", "9b", 0.0144, 0.1977, 0.6626], ["O", "9b", 0.0136, 0.1817, 0.2835], ["O", "9b", 0.1339, 0.6793, 0.7058], ["O", "9b", 0.1374, 0.4539, 0.2058], ["O", "9b", 0.1606, 0.6687, 0.092], ["O", "9b", 0.1636, 0.4888, 0.5918]], "relaxed_in": "r²SCAN+U (U = 2.4 eV on Ni and 1 eV on V)", "starting_structure": "a calculated one from the Materials Project"}, "values": {"band_gap_eV": 2.58, "gap_type": "between opposite spins", "valence_top_at": "zone-boundary point k = (0, 0, 1.5)", "conduction_bottom_at": "near k = (0, 0.3, 0.6)", "least_direct_gap_eV": 2.69, "least_direct_gap_at": "near k = (0.25, 0, 1)", "band_gap_with_spin_orbit_eV": 2.56, "sizes_of_the_largest_moments_within_atomic_spheres_μB": {"Ni": 1.73, "V": 0.79}}, "ground_state": {"method": "r²SCAN+U", "program": "dft", "energy_above_hull_meV_per_atom": 107, "band_gap_eV": 1.36, "band_gap_with_spin_orbit_eV": 1.34, "magnetic_order": "ferrimagnetic"}, "notes_on_the_results": {"notes": ["The valence top is in the minority spin, and the conduction bottom in the other.", "The gap with spin–orbit coupling is HSE06's, less the 0.02 eV that the coupling takes from the gap in r²SCAN+U on this structure."]}, "run_times": {"this_property": ["HSE06 single point with band energies (36 atoms, 16 k-points, bands at 6 k-points, spin-polarised): 4.6 min on 16 vCPUs (Intel Xeon)."]}}